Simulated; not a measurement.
{"formula": "Rh3GaB", "space_group": "P6_3/mmc", "property": "orbital make-up of the electronic states", "method": {"name": "r²SCAN, with Löwdin's projections of the states", "program": "our DFT code", "known_error": "In our tests on 61 crystals, our DFT code and VASP agreed within 0.05 eV on a centre and 1 point on a share nine times in ten, but another choice of orbitals often changes a share by 10 to 60% of itself, and typically moves a centre by 0.1 eV, or by 0.3 for an early metal's d and 0.7 for a metal's p."}, "notes": ["Our DFT code projects the states on free atoms' orbitals, made orthogonal by Löwdin's method, and our own script averages over energy, so counts and shares are approximate.", "A shell's centre is the mean energy of the middle 80% of its filled states, over all its element's atoms, and its marks are the means around their 10% and 90% points. Its count includes its share of the bonds, so a formally empty shell has one too.", "Energies are from the Fermi level, and states are counted down to −12 eV, or −17 for Ga 4s, Ga 4p and B 2p. A shell may have gaps between its marks, so its centre is a mean and needn't be a level. Weight in a distant band can pull a mark far out, and the centre too.", "Densities of states are of both spins, and are converged to about 5%, except beside narrow peaks and in dips. Those at the Fermi level are averaged over about 0.1 eV, so beside a steep edge they take in its tail.", "The rest of the states lies in shells that aren't named, such as most elements' outer s, or in no orbital, as between the atoms. Most metals' empty p shells aren't projected on, so their neighbours' counts and shares take in part of that weight."], "structure": {"cell": {"a": 5.633, "c": 4.665}, "sites": [["Rh", "6h", 0.8259, 0.6518, 0.25], ["Ga", "2c", "1/3", "2/3", 0.25], ["B", "2a", 0, 0, 0]], "relaxed_in": "r²SCAN", "starting_structure": "a calculated one from the Alexandria database"}, "values": {"filled_shells": {"Rh 4d": {"electrons_per_atom": 8.3, "centre_eV": -2.91, "lower_mark_eV": -5.9, "upper_mark_eV": -0.7}, "Ga 4s": {"electrons_per_atom": 1.2, "centre_eV": -7.27, "lower_mark_eV": -8.3, "upper_mark_eV": -3.3}, "Ga 4p": {"electrons_per_atom": 2.0, "centre_eV": -3.77, "lower_mark_eV": -6.3, "upper_mark_eV": -1.5}, "B 2p": {"electrons_per_atom": 2.2, "centre_eV": -5.54, "lower_mark_eV": -8.4, "upper_mark_eV": -2.3}}, "states_at_the_fermi_level_per_eV_per_atom": 0.74, "mean_states_per_eV_per_atom_in_ranges_from_the_fermi_level": {"−1.5 to 0 eV": 0.93, "−0.3 to 0 eV": 0.66, "0 to 0.3 eV": 0.65, "0 to 1.5 eV": 0.44}, "shares_at_the_fermi_level_percent": {"Rh 4d": 91, "Ga 4p": 4, "B 2p": 1, "the rest": 3}, "states_at_the_fermi_level_per_eV_per_atom_of_its_element": {"Rh 4d": 1.12, "Ga 4s": 0.011, "Ga 4p": 0.16, "B 2p": 0.053}}, "ground_state": {"method": "r²SCAN", "program": "our DFT code", "energy_above_hull_meV_per_atom": 122, "magnetic_order": "none"}, "notes_on_the_results": {"notes": ["Within 1.5 eV of the Fermi level the density of states, per eV and atom and averaged over about 0.1 eV, is highest (1.60) at −1.45 eV. It stays above half of that from −2.78 to −1.23 eV, which reaches beyond those 1.5 eV. Within 1.5 eV of the Fermi level it is lowest (0.24) at +0.60 eV."]}, "run_times": {"this_property": ["Our DFT code, r²SCAN single point with density of states (10 atoms, 392 k-points, 14×14×14 k-mesh for the density of states): 10 s on 16 vCPUs (AMD EPYC)."]}}